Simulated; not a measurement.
{"material": "amorphous SiO₂/largely crystalline HfO₂ with an oxide layer of 50% Po and 50% Y, at 3.6×10¹⁴ cations/cm²", "family": "thinner and thicker dipole layers between amorphous silica and largely crystalline hafnia", "design": {"dopant": "Y", "codopant": "Po", "share": 50, "cations": 4}, "added_cations_1e14_per_cm2": {"Po": 1.81, "Y": 1.81}, "method": "Learned potentials made this structure. NEP89 quenched the two films, and PET-MAD relaxed them, and then, with every mass set to 25 u, melted the middle of the stack at 5000 K, held it at 3200 K for 4.5 ps, cooled it to 1400 K in 9 ps and then to 100 K, and relaxed it. r²SCAN at 500 eV (PAW, Γ point, dipole correction) then relaxed it for up to 12 steps, towards 0.12 eV/Å. Atoms tagged 0 stayed where the potentials put them, and those tagged 2 moved as one body. The undoped stacks' and crystalline oxides' values were calculated beforehand in the DFT code, with the same PAW files. A threshold shift is the vacuum step of a blank, which is the same stack with a layer of HfO₂, less this stack's. The blank's layer has as many cations as this one. What HSE06 adds to the blank is taken from a blank with eight. No cell was tested for whether bonds still join the silica to the hafnia.", "check_against_measurements": "At this dose the method failed its check. With La, Al and Y, mean shifts from the blank were 0.165 V off, where predicting no shift gives 0.166, though the three came out in the measured order. From the stack with no layer, which wasn't the check's zero, they were 0.05 V off. The measured values were interpolated or scaled from other doses, and the other elements and quantities are unchecked at this one. No measured shift was compared for Po. Measured with Y alone, in other stacks: −0.14 V for 0.1 nm of its oxide, and −0.22 V for 0.7 nm (Zheng et al., IEEE Transactions on Electron Devices, 2022).", "limits": "There is no silicon channel, gate metal or fixed charge, and the layer was put at the interface by hand. The potentials have no explicit long-range electrostatics. PET-MAD's energies favour large dipoles more than r²SCAN's do, so it probably exaggerates differences between layers. The slab's free faces can set its gap. The melt's height is fixed by an assumed volume for each oxide, which the added thickness mostly repeats.", "note": "This is one small glass. Its step scatters from glass to glass by 0.6 to 1.2 V, depending on the layer, so only the mean of many is a prediction. A state's shares are as the DFT code divides it among the atoms, and another division would give other shares.", "zero_of_the_shifts": "The blank only adds HfO₂ to HfO₂, which should shift nothing, yet its vacuum step lies 0.21 ± 0.05 V from that of the stack with no layer, for an unknown cause. So the zero of these shifts is unsure by about that much, and those from the blank were mostly more negative than the measured ones.", "threshold_shift_of_all_cells_V": {"mean": -0.517, "standard_error": 0.073, "cells": 127, "mean_from_the_stack_with_no_layer": -0.297}, "r2SCAN": {"vacuum_step_hafnia_less_silica_eV": -0.97, "slab_gap_eV": 3.123, "highest_filled_state_shares": {"Si": 0.0, "O": 0.96, "Hf": 0.04, "Po": 0.0, "Y": 0.0}, "lowest_empty_state_shares": {"Si": 0.02, "O": 0.44, "Hf": 0.02, "Po": 0.51, "Y": 0.0}, "threshold_shift_V": -1.437, "largest_force_left_eV_per_angstrom": 0.495, "dopants": {"Po": {"effective_coordination_number": 3.17, "oxygen_bond_angstrom": 2.033, "share_of_its_oxygens_on_Si": 0.43, "share_of_its_oxygens_on_Hf": 0.57}, "Y": {"effective_coordination_number": 5.31, "oxygen_bond_angstrom": 2.228, "share_of_its_oxygens_on_Si": 0.4, "share_of_its_oxygens_on_Hf": 0.8}}, "Si_O_Si_bridges": 42, "oxygens_on_one_Si": 12, "O_O_bonds": 0}, "structure_from_the_learned_potentials": {"cell_angstrom": [10.5, 10.5, 28.0], "elements": "Si O O O O O Si O O O O O Si Si O Si O O O Si O O O Si O Si Si Si O O Si Si O Si Si Si O O O Si Si O Si O O Si O O O O O Si O Si O O O O Si O Si O Si O O O O O O O O O O O O O O O Hf Hf O O O O O Hf Hf Hf Hf O O O O O O O Hf O Hf Hf O Hf O Hf Hf O O O O O Hf O O O O O O Hf O O O Hf O O Hf Hf O Hf O O Hf O Hf Hf O Hf O O O O O O Hf Hf Po O O O O Y O O Y O Po", "tags": "11011111001111111000010010000111011000100000100000101010101000101110011111122212122121211121221121222221222111211212211212111112221221221112221111111111111", "positions_angstrom": [[9.62, 1.302, 11.615], [2.018, 6.741, 13.23], [5.498, 1.942, 7.783], [5.446, 7.866, 11.812], [10.192, 10.298, 11.83], [3.624, 7.898, 9.883], [2.531, 6.819, 9.426], [9.117, 3.486, 16.839], [8.62, 5.064, 6.683], [3.021, 6.167, 7.989], [3.088, 1.371, 12.463], [7.18, 5.944, 11.501], [4.908, 8.631, 10.514], [6.962, 2.559, 11.821], [3.97, 4.973, 12.512], [10.297, 4.026, 12.689], [7.992, 8.39, 12.008], [2.45, 4.68, 5.78], [6.457, 4.384, 8.012], [3.416, 8.642, 6.244], [3.221, 0.674, 7.423], [8.328, 5.695, 9.219], [1.993, 8.897, 7.04], [6.089, 3.212, 6.96], [2.025, 8.268, 15.516], [8.752, 9.887, 7.305], [2.376, 6.126, 6.474], [6.188, 8.374, 7.795], [5.011, 3.895, 5.957], [3.644, 1.715, 9.876], [2.492, 5.443, 12.238], [4.174, 1.139, 11.294], [9.232, 0.253, 6.005], [8.122, 4.963, 10.657], [2.252, 6.693, 14.871], [0.744, 7.982, 7.566], [3.233, 3.182, 7.775], [9.786, 8.64, 7.477], [1.097, 7.582, 9.113], [7.53, 5.58, 7.799], [8.826, 3.444, 6.584], [0.48, 1.343, 7.623], [0.002, 1.269, 6.063], [3.533, 9.895, 5.214], [1.382, 3.504, 17.232], [3.462, 3.5, 6.176], [7.404, 2.807, 6.113], [4.726, 8.61, 7.177], [8.807, 0.345, 8.624], [3.287, 2.171, 5.269], [10.124, 2.377, 12.713], [3.953, 1.818, 8.324], [1.364, 4.323, 12.573], [2.821, 0.724, 5.816], [2.236, 5.848, 10.668], [9.991, 2.781, 5.656], [5.512, 1.928, 11.653], [9.069, 2.975, 8.126], [6.832, 7.261, 12.374], [6.768, 6.92, 7.377], [9.789, 1.638, 8.683], [0.836, 6.633, 6.636], [2.977, 0.89, 14.032], [7.237, 9.408, 7.131], [4.479, 10.091, 10.998], [10.233, 1.829, 10.206], [8.012, 1.301, 11.711], [3.229, 7.18, 5.563], [1.272, 0.677, 5.302], [9.561, 4.763, 11.406], [7.003, 3.407, 13.195], [6.086, 8.624, 9.386], [3.833, 5.244, 19.113], [9.17, 5.214, 19.09], [3.618, 7.116, 17.399], [10.173, 5.279, 22.737], [2.116, 5.285, 22.776], [7.684, 3.537, 20.968], [2.579, 1.879, 17.341], [0.968, 0.03, 22.357], [1.082, 8.693, 18.561], [10.21, 3.529, 20.78], [2.117, 8.779, 22.777], [3.944, 0.104, 17.179], [4.917, 5.291, 22.718], [10.355, 0.067, 18.581], [3.548, 8.784, 21.242], [2.624, 5.173, 17.217], [5.161, 3.499, 18.705], [1.08, 1.672, 18.792], [4.919, 1.79, 22.72], [9.196, 7.197, 17.116], [10.21, 7.031, 20.78], [4.958, 7.036, 20.76], [1.268, 5.877, 15.83], [6.395, 8.835, 18.958], [8.801, 5.287, 21.264], [7.374, 3.531, 10.577], [8.8, 1.787, 21.264], [0.968, 7.032, 22.359], [7.686, 7.039, 20.969], [6.208, 0.039, 22.352], [4.917, 8.788, 22.716], [2.756, 8.928, 17.478], [0.969, 3.531, 22.359], [2.43, 0.031, 20.959], [4.957, 3.534, 20.764], [9.036, 8.874, 19.142], [1.234, 5.648, 18.586], [6.193, 1.829, 18.218], [6.21, 3.538, 22.352], [3.964, 3.543, 17.104], [3.865, 8.904, 19.158], [7.357, 5.289, 22.781], [3.773, 1.803, 19.128], [2.432, 3.534, 20.962], [10.173, 8.787, 22.736], [7.806, 8.721, 17.451], [9.569, 4.438, 14.051], [2.119, 1.78, 22.776], [9.907, 8.493, 14.055], [6.21, 7.039, 22.349], [6.314, 5.155, 18.677], [9.43, 9.991, 16.757], [5.219, 6.973, 18.638], [8.282, 3.183, 14.956], [1.423, 0.079, 16.904], [3.549, 1.784, 21.245], [7.36, 1.79, 22.786], [7.682, 0.04, 20.97], [10.272, 3.364, 18.538], [7.357, 8.79, 22.782], [3.548, 5.286, 21.244], [5.317, 0.066, 18.706], [2.429, 7.034, 20.957], [8.8, 8.79, 21.263], [6.407, 10.056, 16.724], [6.792, 4.221, 15.671], [9.118, 1.702, 19.086], [4.956, 0.037, 20.763], [10.177, 1.781, 22.733], [10.208, 0.027, 20.777], [10.387, 7.008, 18.722], [0.461, 9.602, 15.357], [9.991, 8.325, 12.106], [7.591, 1.288, 14.88], [2.942, 1.948, 15.242], [6.549, 7.168, 17.078], [6.66, 6.82, 13.879], [5.405, 5.11, 14.114], [1.55, 0.091, 14.086], [4.433, 0.064, 14.256], [7.888, 5.398, 17.209], [3.662, 5.94, 15.182], [5.688, 1.092, 15.626]]}, "structure_after_r2SCAN": {"cell_angstrom": [10.5, 10.5, 28.0], "elements": "Si O O O O O Si O O O O O Si Si O Si O O O Si O O O Si O Si Si Si O O Si Si O Si Si Si O O O Si Si O Si O O Si O O O O O Si O Si O O O O Si O Si O Si O O O O O O O O O O O O O O O Hf Hf O O O O O Hf Hf Hf Hf O O O O O O O Hf O Hf Hf O Hf O Hf Hf O O O O O Hf O O O O O O Hf O O O Hf O O Hf Hf O Hf O O Hf O Hf Hf O Hf O O O O O O Hf Hf Po O O O O Y O O Y O Po", "tags": "11011111001111111000010010000111011000100000100000101010101000101110011111122212122121211121221121222221222111211212211212111112221221221112221111111111111", "positions_angstrom": [[9.662, 1.323, 11.601], [2.107, 6.459, 13.403], [5.498, 1.942, 7.783], [5.482, 7.673, 11.748], [10.14, 10.323, 11.989], [3.651, 7.997, 9.839], [2.576, 6.859, 9.44], [9.775, 3.411, 16.591], [8.62, 5.064, 6.683], [3.021, 6.167, 7.989], [3.478, 1.433, 12.436], [7.848, 6.365, 11.65], [4.991, 8.58, 10.516], [7.044, 2.654, 11.71], [4.16, 4.863, 12.536], [10.504, 4.072, 12.546], [7.765, 8.613, 12.77], [2.45, 4.68, 5.78], [6.457, 4.384, 8.012], [3.416, 8.642, 6.244], [3.221, 0.674, 7.423], [8.354, 5.805, 9.184], [1.993, 8.897, 7.04], [6.089, 3.212, 6.96], [2.58, 8.191, 15.344], [8.752, 9.887, 7.305], [2.376, 6.126, 6.474], [6.188, 8.374, 7.795], [5.011, 3.895, 5.957], [3.564, 1.559, 9.831], [2.682, 5.344, 12.273], [4.384, 1.137, 11.162], [9.232, 0.253, 6.005], [8.383, 5.172, 10.676], [2.473, 6.558, 15.005], [0.744, 7.982, 7.566], [3.233, 3.182, 7.775], [9.786, 8.64, 7.477], [1.123, 7.577, 9.114], [7.53, 5.58, 7.799], [8.826, 3.444, 6.584], [0.48, 1.343, 7.623], [0.002, 1.269, 6.063], [3.533, 9.895, 5.214], [2.036, 3.388, 16.917], [3.462, 3.5, 6.176], [7.404, 2.807, 6.113], [4.726, 8.61, 7.177], [8.807, 0.345, 8.624], [3.287, 2.171, 5.269], [10.13, 2.448, 12.686], [3.953, 1.818, 8.324], [1.588, 4.144, 12.424], [2.821, 0.724, 5.816], [2.425, 5.935, 10.748], [9.991, 2.781, 5.656], [5.654, 2.1, 11.169], [9.069, 2.975, 8.126], [6.796, 7.253, 12.59], [6.768, 6.92, 7.377], [9.789, 1.638, 8.683], [0.836, 6.633, 6.636], [3.549, 0.819, 13.94], [7.237, 9.408, 7.131], [4.774, 10.082, 11.022], [10.324, 1.784, 10.19], [8.064, 1.393, 11.512], [3.229, 7.18, 5.563], [1.272, 0.677, 5.302], [9.867, 4.794, 11.221], [7.022, 3.19, 13.229], [6.172, 8.553, 9.395], [4.511, 5.162, 18.937], [9.771, 5.134, 18.845], [4.278, 7.0, 17.204], [10.891, 5.185, 22.531], [2.834, 5.19, 22.57], [8.402, 3.442, 20.762], [3.257, 1.775, 17.198], [1.686, -0.065, 22.151], [1.798, 8.499, 18.349], [10.928, 3.434, 20.574], [2.835, 8.684, 22.57], [4.596, 0.018, 16.976], [5.635, 5.196, 22.512], [11.02, 0.02, 18.441], [4.266, 8.689, 21.036], [3.232, 5.048, 17.294], [5.903, 3.389, 18.5], [1.786, 1.647, 18.633], [5.637, 1.696, 22.514], [9.786, 7.13, 16.936], [10.928, 6.936, 20.574], [5.677, 6.941, 20.554], [1.638, 6.169, 16.352], [7.1, 8.762, 18.812], [9.519, 5.192, 21.058], [7.475, 3.852, 10.701], [9.518, 1.692, 21.058], [1.686, 6.937, 22.153], [8.404, 6.944, 20.763], [6.927, -0.056, 22.146], [5.636, 8.694, 22.51], [3.428, 8.814, 17.277], [1.687, 3.436, 22.153], [3.148, -0.064, 20.752], [5.676, 3.44, 20.558], [9.765, 8.777, 18.942], [1.778, 5.163, 18.713], [6.89, 1.72, 17.966], [6.928, 3.443, 22.145], [4.635, 3.487, 16.947], [4.573, 8.807, 18.931], [8.076, 5.194, 22.575], [4.498, 1.713, 18.922], [3.15, 3.44, 20.756], [10.891, 8.693, 22.53], [8.489, 8.647, 17.302], [9.787, 4.578, 13.885], [2.838, 1.686, 22.57], [10.316, 8.414, 14.09], [6.928, 6.944, 22.142], [6.969, 5.087, 18.501], [10.049, 9.984, 16.628], [5.896, 6.923, 18.446], [8.785, 3.091, 14.845], [2.063, -0.01, 16.78], [4.267, 1.689, 21.038], [8.078, 1.696, 22.58], [8.4, -0.054, 20.764], [11.0, 3.357, 18.34], [8.076, 8.695, 22.576], [4.266, 5.191, 21.038], [5.993, -0.031, 18.507], [3.147, 6.939, 20.751], [9.518, 8.695, 21.057], [7.029, 9.904, 16.51], [7.27, 4.0, 15.661], [9.821, 1.628, 18.885], [5.675, -0.058, 20.557], [10.896, 1.686, 22.527], [10.926, -0.067, 20.571], [11.13, 6.806, 18.42], [1.028, 9.54, 15.252], [9.679, 8.393, 12.249], [8.214, 1.165, 14.698], [3.658, 1.898, 15.122], [7.184, 7.113, 16.905], [6.444, 6.487, 13.916], [5.469, 4.618, 14.258], [2.1, 0.068, 14.025], [5.002, -0.012, 14.043], [8.497, 5.331, 17.001], [3.708, 5.542, 15.233], [6.313, 0.947, 15.442]]}, "run_times": ["melt and quench of 2 cells with the learned potential PET-MAD, 64 runs (155 atoms): 2,011 to 4,575 s each on 4 vCPUs (AMD EPYC, Intel Xeon).", "r²SCAN relaxation, 128 runs (155 atoms): 317 to 1,698 s each on 16 vCPUs (AMD EPYC, Intel Xeon).", "HSE06 single point, 4 runs (155 atoms): 602 to 861 s each on 16 vCPUs (AMD EPYC)."]}